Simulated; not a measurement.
{"formula": "Nd3InN", "space_group": "Pm-3m", "property": "electron–phonon coupling and superconductivity", "method": {"name": "Harmonic phonons and their coupling to the electrons by linear response in r²SCAN, without spin–orbit coupling, and then the isotropic Eliashberg equations, with an assumed μ* of 0.13, the conventional value (arXiv:cond-mat/9604124), which we take at the phonons' root mean square energy", "program": "our DFT code", "known_error": "In our tests on 39 superconductors it gave 0.3 to 5.5 times the measured transition temperature, and typically 1.3 times, on 20 its λ was typically 1.5 times the value inferred from experiment, and a few metals that hardly superconduct, or don't, got transitions of up to 12 K, but no crystal in those tests has 4f moments."}, "notes": ["The mesh of phonons stands for a supercell 15 Å wide. The electrons' smearing of 0.4 eV, with which the phonons were calculated, can hide a weak charge-density wave. For the sums over the Fermi surface, the phonons and their coupling were interpolated onto a much denser mesh.", "The 4f moments of Nd, which would break the pairs and could remove any transition, are left out.", "A transition temperature of zero means that none was found down to 0.1 K.", "The remaining notes are on the crystal's structure and ground state.", "Nd is calculated as trivalent, with its 4f electrons held in the core, so their moment and levels are left out. Its PAW file is pslibrary's, regenerated with an added f projector that was set by agreement with VASP."], "caution": "Some of these results are doubtful; see the notes after them.", "values": {"electron_phonon_coupling_lambda": 0.27, "lambda_by_the_element_that_moves": {"Nd": 0.17, "In": 0.04, "N": 0.06}, "three_lowest_branches_share_of_lambda_percent": 20, "most_strongly_coupled_share_of_the_zone_that_gives_half_of_lambda_percent": 44, "superconducting_temperature_without_4f_moments_K": 0.0, "superconducting_temperature_at_other_mu_star_without_4f_moments_K": {"0.10": 0, "0.16": 0}, "superconducting_temperature_anisotropic_without_4f_moments_K": 0.0, "sommerfeld_coefficient_with_phonon_enhancement_mJ_per_K2_per_mol_of_formula_units": 5.4, "states_of_both_spins_at_fermi_level_per_eV_per_atom": 0.36, "plasma_energy_eV": 3.2, "root_mean_square_fermi_speed_1e6_m_per_s": 0.53, "coupling_weighted_logarithmic_mean_phonon_energy_meV": 15, "coupling_weighted_root_mean_square_phonon_energy_meV": 24, "lambda_times_mean_square_phonon_energy_meV2": 150, "phonon_energy_below_which_half_of_lambda_lies_meV": 13, "highest_phonon_energy_meV": 52}, "structure": {"cell": {"a": 5.027}, "sites": [["Nd", "3c", 0, 0.5, 0.5], ["In", "1a", 0, 0, 0], ["N", "1b", 0.5, 0.5, 0.5]], "relaxed_in": "r²SCAN", "starting_structure": "a measured one from the Crystallography Open Database"}, "ground_state": {"method": "r²SCAN", "program": "our DFT code", "energy_above_hull_meV_per_atom": 0, "magnetic_order_without_4f_moments": "none"}, "notes_on_the_results": {"notes": ["With an eighth of the points on the mesh for the Fermi surface, λ comes out within 1%. The full mesh's density of states is within 3% of the converged one. The phonons' own mesh wasn't refined. The phonons were calculated directly at none of the wavevectors that would double the primitive cell, so an instability there could be missed."]}, "run_times": {"this_property": ["Our DFT code, r²SCAN single point, 2 runs (5 atoms): 5 s (5×5×5 k-mesh) and 8 s (686 k-points) on 4 vCPUs (Intel Xeon).", "Our DFT code, r²SCAN relaxation (5 atoms, 500 k-points, 2 steps): 11 s on 4 vCPUs (Intel Xeon Platinum 8124M).", "Our DFT code, r²SCAN DFPT electron–phonon coupling with its ground state, Boltzmann resistivity and Eliashberg equations (5 atoms, 6×6×6 k-mesh, 3×3×3 q-mesh, 16×16×16 fine k- and q-mesh): 2.4 min on 16 vCPUs (AMD EPYC).", "Together these used 40 vCPU-minutes."]}}